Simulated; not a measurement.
{"formula": "V6W3Mo", "space_group": "P2_1/m", "property": "magnetic ground state among collinear orders", "method": {"name": "r²SCAN", "program": "dft", "known_error": "On metals of V to Ni other than oxides and halides in our tests, it told rightly whether a magnet has a net moment or is an antiferromagnet in 82 of 96, made strong magnets' net moments 14% too large on average, and gave moments to 13 of 22 that have no magnetic order. Its competing phases and elements may have used any of our builds. Put on one zero, their energies agreed within 0.13 meV per atom in nine of ten, but about one magnetic run in fifty ended in another state."}, "notes": ["The moments are spins alone, and a site's is that within a sphere whose radius is about 0.4 of its atom's shortest bond.", "A label such as V1 counts that element's sites, in the structure's order.", "The values with spin–orbit coupling rest on a further run, with no atom moved and the spins started along c. All the others leave it out.", "Moments that are too large can reverse the polarisation's sign, as they do in iron.", "In our tests r²SCAN made most magnetic metals' net moments too large, a few by over half. A weak moment can be several times too large, and even a large one may not be real."], "caution": "Some of these results are doubtful; see the notes after them.", "values": {"magnetic_order": "ferromagnetic", "kind_of_order_is_decided_in_this_method": true, "net_moment_μB_per_formula_unit": 1.4, "magnetisation_T": 0.11, "site_moments_μB": {"V1": 0.04, "V2": 0.93, "V3": 0.12, "V4": 0.14, "V6": 0.13, "W1": -0.03, "W3": -0.03, "Mo": -0.05}, "spin_polarisation_at_fermi_level_percent": -24, "with_spin_orbit": {"sizes_of_spin_moments_μB": {"V": {"from": 0.04, "to": 0.99}}, "net_spin_moment_μB_per_formula_unit": 1.68}, "without_it_on_the_same_k_points": {"sizes_of_spin_moments_μB": {"V": {"from": 0.04, "to": 1.01}}, "net_spin_moment_μB_per_formula_unit": 1.72}, "list_of_orders": [{"order": "parallel spins", "energy_meV_per_magnetic_atom": 0}, {"order": "spins opposed in half of the V2–V2 pairs at 4.29 Å, all at 6.85 Å and half at 6.87 Å (0.7 μB on V)", "energy_meV_per_magnetic_atom": 16.1}, {"order": "spins opposed in half of the V2–V2 pairs at 4.29 Å, half at 6.85 Å and half at 6.87 Å", "energy_meV_per_magnetic_atom": 22}, {"order": "spins opposed in none of the V2–V2 pairs at 4.29 Å, none at 6.85 Å and all at 6.87 Å", "energy_meV_per_magnetic_atom": 25}, {"order": "spins opposed in all of the V2–V2 pairs at 4.29 Å, all at 6.85 Å and all at 6.87 Å", "energy_meV_per_magnetic_atom": 26}]}, "structure": {"cell": {"a": 7.486, "b": 4.31, "c": 9.172, "beta": 105.86}, "sites": [["V", "2e", 0.0493, 0.25, 0.3994], ["V", "2e", 0.15, 0.25, 0.6981], ["V", "2e", 0.2484, 0.25, 0.9999], ["V", "2e", 0.4496, 0.25, 0.5996], ["V", "2e", 0.6514, 0.25, 0.2001], ["V", "2e", 0.8511, 0.25, 0.8007], ["W", "2e", 0.3507, 0.25, 0.3012], ["W", "2e", 0.5463, 0.25, 0.8982], ["W", "2e", 0.7542, 0.25, 0.499], ["Mo", "2e", 0.9484, 0.25, 0.1029]], "relaxed_in": "r²SCAN", "starting_structure": "a calculated one from the Alexandria database"}, "ground_state": {"method": "r²SCAN", "program": "dft", "energy_above_hull_meV_per_atom": 6}, "notes_on_the_results": {"notes": ["By their coarse meshes of k-points, the list's energies can be several meV off.", "The polarisation is averaged over about 0.1 eV, and is negative since it favours the minority spin.", "This is the lowest state found from 18 collinear starts. The list's distances and energies, per magnetic atom, are from rougher runs with fewer k-points, on the structure relaxed from parallel spins. With the two compared states relaxed and with the full k-points, the best other state (spins opposed in half of the pairs at 4.29 Å, half at 6.85 Å and half at 6.87 Å) lies 15.2 meV per magnetic atom higher. The list leaves out further states, from +25 up. The atoms that count as magnetic here are 1/6 of the V."]}}